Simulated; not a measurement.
{"formula": "NbO2F", "space_group": "Cc", "property": "dielectric response", "method": {"name": "r²SCAN perturbation theory, at 0 K", "program": "dft", "known_error": "In our tests against measurements, in r²SCAN, electronic permittivities under 5, in transition metals' compounds, were typically 10% off (4 crystals), and static ones over 40 were from 6 to 130% too high, the largest worst (8, mostly measured at room temperature)."}, "notes": ["The indices and the reflectance, at normal incidence, hold well below the gap and above the vibrations, and the polarisability is by Clausius and Mossotti's relation. A single permittivity is a mean over directions, and the single index and the reflectance follow from the mean electronic permittivity. The principal indices are listed lowest first, and the birefringence is their spread.", "Tensors have x along a and y in the plane of a and b, and a Born tensor is that of the atom at its site's listed position, with a row for each direction of the field. An element's sites are numbered in the structure's order.", "The listed frequencies are harmonic, at Γ and transverse, with each degenerate set given once. Stability away from Γ wasn't calculated.", "The static permittivity is for a cell that keeps its shape, so it leaves out any part from a piezoelectric strain.", "The remaining notes are on the crystal's structure and ground state.", "The gap in r²SCAN is typically 20 to 30% too narrow, by our tests."], "structure": {"cell": {"a": 9.389, "b": 5.545, "c": 5.595, "beta": 125.55}, "sites": [["Nb", "4a", 0, 0.2183, 0], ["O", "4a", 0.0391, 0.0274, 0.7668], ["O", "4a", 0.2614, 0.3016, 0.2713], ["F", "4a", 0.4859, 0.0246, 0.7671]], "relaxed_in": "r²SCAN", "starting_structure": "a calculated one from the Materials Project"}, "values": {"static_permittivity": 49.8, "electronic_permittivity": 4.26, "ionic_permittivity": 45.6, "refractive_index": 2.06, "principal_refractive_indices": [1.875, 2.084, 2.217], "birefringence": 0.341, "reflectance_below_the_gap": 0.12, "electronic_polarisability_Å3_per_formula_unit": 7.36, "static_permittivity_tensor": [[67.3, 0, -20.9], [0, 20.4, 0], [-20.9, 0, 61.8]], "electronic_permittivity_tensor": [[4.72, 0, 0.27], [0, 3.52, 0], [0.27, 0, 4.54]], "born_charges_e": [{"site": "Nb", "mean": 7.65, "tensor": [[8.47, 0.84, 0.38], [-0.69, 6.3, -0.09], [0.43, -0.11, 8.18]]}, {"site": "O1", "mean": -3.02, "tensor": [[-2.48, 1.97, 1.86], [1.4, -2.91, -1.98], [1.81, -2.76, -3.66]]}, {"site": "O2", "mean": -2.96, "tensor": [[-4.79, -0.39, -2.72], [-1.01, -1.08, -0.75], [-2.72, -0.31, -3.01]]}, {"site": "F", "mean": -1.67, "tensor": [[-1.19, -0.72, 0.48], [-0.81, -2.31, 1.15], [0.47, 1.0, -1.51]]}], "infrared_active_frequencies_cm-1": [56, 68, 118, 132, 156, 180, 200, 205, 215, 318, 352, 362, 369, 402, 412, 424, 428, 563, 572, 682, 1001], "permittivity_that_each_adds": [7.56, 0.01, 14.7, 5.45, 1.47, 1.01, 6.73, 2.44, 0.07, 0.12, 0.1, 0.1, 0.54, 0.37, 0.19, 0.25, 0.31, 1.8, 1.99, 0.34, 0.03], "other_optical_frequencies_cm-1": [], "highest_polar_longitudinal_frequency_cm-1": 1030}, "measured": ["Measured on NbO2F (alloy, Pm-3m): static permittivity 80 (film, impedance analyser)."], "ground_state": {"method": "r²SCAN", "program": "dft", "energy_above_hull_meV_per_atom": 37, "magnetic_order": "none"}, "notes_on_the_results": {"notes": ["Of the 45.6 that the ions add to the mean permittivity, 14.7 comes from the vibration at 118 cm⁻¹ (kinetic energy 40% F, 37% O and 23% Nb), 7.56 from that at 56 cm⁻¹ (50% O and 47% F) and 6.73 from that at 200 cm⁻¹ (45% F, 36% Nb and 19% O). The polar vibrations' mean frequency, weighted by what each adds and taken over inverse squares, is 105 cm⁻¹.", "The lowest optical vibration's kinetic energy is 50% O and 47% F, and the highest one's 95% O.", "The remaining notes are on the crystal's structure and ground state.", "The crystal lies 37 meV per atom above another structure of this formula, one from our own calculations in space group P3_121."]}, "run_times": {"this_property": ["r²SCAN DFPT Γ-point phonons, permittivity and Born charges with their ground state (8 atoms, 5×5×5 k-mesh, further k-points of its own for the field's response): 20 s on 16 vCPUs (AMD EPYC)."]}}